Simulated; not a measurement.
{"series": "Exchange of X in MoX6 with H2O, in the gas", "what_changes": "the ligand X", "about": "These values are gathered from the members' own records, and the series may have further members that aren't given here. A pair of members is compared in the methods that have both. The methods disagree on it if two put it in opposite orders, each by more than any stated margin, and it's otherwise too close to tell if one is within that margin. Signs are counted likewise. A percentage is null where the mean size is within the margin. Agreement between methods doesn't show that they're right.", "quantities": [{"quantity": "the reaction's enthalpy at 298 K, in kJ/mol", "methods_and_checks": ["Single points, in Gaussian bases, on PBE0-D3(BJ) structures, with shared vibrational and spin–orbit terms. CCSD(T) is in a triple-zeta basis, with MP2's correction to quadruple zeta. A member may never have been made. The check that follows covers only the members that are marked as within it. On 30 measured exchange enthalpies (nearly all the mean, per ligand, of replacing all of a centre's halides, methyls or hydrides with HF or water), ωB97M-V is off by a mean of 5 kJ/mol (11%), and passes the marks that were set beforehand."], "members": [{"member": "MoH6 (X = H)", "ωB97M-V": -154.0, "PBE0-D3(BJ)": -146.8, "r²SCAN-D4": -160.7, "ωB97M(2)": -158.4, "CCSD(T)": -151.9}, {"member": "MoMe6 (X = Me)", "ωB97M-V": -128.9, "PBE0-D3(BJ)": -124.6, "r²SCAN-D4": -136.4, "ωB97M(2)": -130.5, "CCSD(T)": -125.0}, {"member": "MoEt6 (X = Et)", "ωB97M-V": -133.8, "PBE0-D3(BJ)": -129.3, "r²SCAN-D4": -139.1, "ωB97M(2)": -138.0, "CCSD(T)": -128.8}, {"member": "MoF6 (X = F)", "ωB97M-V": 14.0, "PBE0-D3(BJ)": 10.8, "r²SCAN-D4": 17.1, "ωB97M(2)": 13.8, "CCSD(T)": 5.4}, {"member": "MoCl6 (X = Cl)", "ωB97M-V": -18.0, "PBE0-D3(BJ)": -0.2, "r²SCAN-D4": -2.3, "ωB97M(2)": -10.0, "CCSD(T)": -11.3}, {"member": "Mo(NMe2)6 (X = NMe2, dimethylamido)", "ωB97M-V": -21.4, "PBE0-D3(BJ)": -15.7, "r²SCAN-D4": -21.3, "ωB97M(2)": -8.5}, {"member": "Mo(NEtMe)6 (X = NEtMe, ethylmethylamido)", "ωB97M-V": -39.7, "PBE0-D3(BJ)": -37.9, "r²SCAN-D4": -42.1, "ωB97M(2)": -29.9}, {"member": "Mo(NEt2)6 (X = NEt2, diethylamido)", "note": "By the learned potential, Mo(NEt2)6 has a rearranged form, with 1 C–H bond broken and 1 N–H bond formed and 2 Mo–N bonds broken, that is about 24 kJ/mol lower. The values are for the intact form.", "ωB97M-V": -65.6, "PBE0-D3(BJ)": -57.8, "r²SCAN-D4": -67.3, "ωB97M(2)": -50.4}, {"member": "Mo(OMe)6 (X = OMe, methoxo)", "ωB97M-V": 15.0, "PBE0-D3(BJ)": 17.2, "r²SCAN-D4": 18.8, "ωB97M(2)": 17.8, "CCSD(T)": 19.2}, {"member": "Mo(OEt)6 (X = OEt, ethoxo)", "ωB97M-V": 23.2, "PBE0-D3(BJ)": 20.7, "r²SCAN-D4": 24.4, "ωB97M(2)": 27.1}, {"member": "Mo(OiPr)6 (X = OiPr, isopropoxo)", "ωB97M-V": 18.4, "PBE0-D3(BJ)": 17.4, "r²SCAN-D4": 16.0, "ωB97M(2)": 20.8}, {"member": "Mo(OtBu)6 (X = OtBu, tert-butoxo)", "ωB97M-V": 0.4, "PBE0-D3(BJ)": -1.4, "r²SCAN-D4": -5.7, "ωB97M(2)": -0.1}], "agreement": {"margin": 4.0, "all methods": {"on_each_member's_sign": {"agree": 10, "disagree": 0, "too_close_to_tell": 2}, "on_each_pair's_order": {"agree": 58, "disagree": 0, "too_close_to_tell": 8}}, "PBE0-D3(BJ) against ωB97M-V": {"on_each_member's_sign": {"agree": 10, "disagree": 0, "too_close_to_tell": 2}, "on_each_pair's_order": {"agree": 60, "disagree": 0, "too_close_to_tell": 6}, "mean_difference": 3.57, "mean_absolute_difference_as_percent_of_the_mean_size": 9.5, "mean_absolute_difference_in_changes_between_members_as_percent_of_their_mean_size": 8.9}, "r²SCAN-D4 against ωB97M-V": {"on_each_member's_sign": {"agree": 10, "disagree": 0, "too_close_to_tell": 2}, "on_each_pair's_order": {"agree": 60, "disagree": 0, "too_close_to_tell": 6}, "mean_difference": -0.683, "mean_absolute_difference_as_percent_of_the_mean_size": 8.9, "mean_absolute_difference_in_changes_between_members_as_percent_of_their_mean_size": 9.4}, "ωB97M(2) against ωB97M-V": {"on_each_member's_sign": {"agree": 11, "disagree": 0, "too_close_to_tell": 1}, "on_each_pair's_order": {"agree": 63, "disagree": 0, "too_close_to_tell": 3}, "mean_difference": 3.68, "mean_absolute_difference_as_percent_of_the_mean_size": 10.4, "mean_absolute_difference_in_changes_between_members_as_percent_of_their_mean_size": 10.4}, "CCSD(T) against ωB97M-V": {"on_each_member's_sign": {"agree": 6, "disagree": 0}, "on_each_pair's_order": {"agree": 13, "disagree": 0, "too_close_to_tell": 2}, "mean_difference": 2.22, "mean_absolute_difference_as_percent_of_the_mean_size": 6.6, "mean_absolute_difference_in_changes_between_members_as_percent_of_their_mean_size": 6.1}}}, {"quantity": "the saddle point's enthalpy over the separate reactants at 298 K, in kJ/mol", "methods_and_checks": ["Single points, in Gaussian bases, on PBE0-D3(BJ) structures, with shared vibrational and spin–orbit terms. CCSD(T) is in a triple-zeta basis, with MP2's correction to quadruple zeta. A member may never have been made. The check that follows covers only the members that are marked as within it. A check on 9 measured activation energies (of β-hydride elimination from alkyls of B, Al and Ga, and of the decay of SiH4, Si2H6 and GeH4) missed its marks, as only 5 gave a saddle in PBE0. With ωB97M-V added for such saddles, 9 of the same cases give one, and ωB97M-V is off by a mean of 10 kJ/mol (6.3%), and most on Si2H6, whose saddle lies under its products. Its changes between like molecules are 83% off, and too few are clear for a verdict. Any complex of the two reactants isn't calculated here. Where a Lewis acid meets a base such as NH3 or H2O, the barrier from their complex can be higher by 100 kJ/mol or more."], "members": [{"member": "MoMe6 (X = Me)", "ωB97M-V": 51.7, "PBE0-D3(BJ)": 54.9, "r²SCAN-D4": 37.7, "ωB97M(2)": 50.9, "CCSD(T)": 56.4}, {"member": "MoEt6 (X = Et)", "ωB97M-V": 68.3, "PBE0-D3(BJ)": 64.9, "r²SCAN-D4": 54.3, "ωB97M(2)": 67.6, "CCSD(T)": 72.6}, {"member": "MoF6 (X = F)", "ωB97M-V": 60.5, "PBE0-D3(BJ)": 59.2, "r²SCAN-D4": 48.1, "ωB97M(2)": 67.7, "CCSD(T)": 62.5}, {"member": "MoCl6 (X = Cl)", "ωB97M-V": 62.7, "PBE0-D3(BJ)": 69.4, "r²SCAN-D4": 65.6, "ωB97M(2)": 73.8, "CCSD(T)": 73.5}, {"member": "Mo(NMe2)6 (X = NMe2, dimethylamido)", "ωB97M-V": 188.2, "PBE0-D3(BJ)": 189.6, "r²SCAN-D4": 169.4, "ωB97M(2)": 184.8}, {"member": "Mo(NEtMe)6 (X = NEtMe, ethylmethylamido)", "ωB97M-V": 188.6, "PBE0-D3(BJ)": 190.4, "r²SCAN-D4": 170.9, "ωB97M(2)": 182.7}, {"member": "Mo(OMe)6 (X = OMe, methoxo)", "ωB97M-V": 57.3, "PBE0-D3(BJ)": 58.5, "r²SCAN-D4": 46.3, "ωB97M(2)": 58.0, "CCSD(T)": 57.4}, {"member": "Mo(OEt)6 (X = OEt, ethoxo)", "ωB97M-V": 59.1, "PBE0-D3(BJ)": 60.8, "r²SCAN-D4": 49.1, "ωB97M(2)": 58.5}, {"member": "Mo(OiPr)6 (X = OiPr, isopropoxo)", "ωB97M-V": 64.4, "PBE0-D3(BJ)": 70.4, "r²SCAN-D4": 56.5, "ωB97M(2)": 65.2}, {"member": "Mo(OtBu)6 (X = OtBu, tert-butoxo)", "ωB97M-V": 150.8, "PBE0-D3(BJ)": 167.5, "r²SCAN-D4": 144.5, "ωB97M(2)": 148.3}], "agreement": {"margin": 4.0, "all methods": {"on_each_member's_sign": {"agree": 10, "disagree": 0}, "on_each_pair's_order": {"agree": 33, "disagree": 1, "too_close_to_tell": 11}}, "PBE0-D3(BJ) against ωB97M-V": {"on_each_member's_sign": {"agree": 10, "disagree": 0}, "on_each_pair's_order": {"agree": 34, "disagree": 1, "too_close_to_tell": 10}, "mean_difference": 3.4, "mean_absolute_difference_as_percent_of_the_mean_size": 4.6, "mean_absolute_difference_in_changes_between_members_as_percent_of_their_mean_size": 10.1}, "r²SCAN-D4 against ωB97M-V": {"on_each_member's_sign": {"agree": 10, "disagree": 0}, "on_each_pair's_order": {"agree": 35, "disagree": 1, "too_close_to_tell": 9}, "mean_difference": -10.9, "mean_absolute_difference_as_percent_of_the_mean_size": 12.1, "mean_absolute_difference_in_changes_between_members_as_percent_of_their_mean_size": 12.1}, "ωB97M(2) against ωB97M-V": {"on_each_member's_sign": {"agree": 10, "disagree": 0}, "on_each_pair's_order": {"agree": 34, "disagree": 1, "too_close_to_tell": 10}, "mean_difference": 0.59, "mean_absolute_difference_as_percent_of_the_mean_size": 3.5, "mean_absolute_difference_in_changes_between_members_as_percent_of_their_mean_size": 9.4}, "CCSD(T) against ωB97M-V": {"on_each_member's_sign": {"agree": 5, "disagree": 0}, "on_each_pair's_order": {"agree": 6, "disagree": 0, "too_close_to_tell": 4}, "mean_difference": 4.38, "mean_absolute_difference_as_percent_of_the_mean_size": 7.3, "mean_absolute_difference_in_changes_between_members_as_percent_of_their_mean_size": 62.4}}}]}